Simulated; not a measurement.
{"formula": "CaMgB14", "space_group": "Imma", "property": "spin–orbit splittings at the band edges", "method": {"name": "r²SCAN with spin–orbit coupling", "program": "dft", "known_error": "In our tests on 11 semiconductors with no atom heavier than tellurium, r²SCAN's split-off energies were typically 5% under the measured ones (in Carrier and Wei, arXiv:cond-mat/0403409), while its gaps are usually too narrow, and its spin splittings have had only one test against measurement (Sakano et al., arXiv:1205.3005)."}, "notes": ["The bands, and so the gap, were made self-consistent with spin–orbit coupling, with no atom moved.", "The crystal has an inversion, which with time reversal keeps every level twofold, so no band's spins are split.", "Coordinates of k are in the reciprocal axes of the conventional cell.", "The remaining notes are on the crystal's structure and ground state.", "The gap in r²SCAN is typically 20 to 30% too narrow, by our tests."], "values": {"r²SCAN_gap_without_the_coupling_eV": 1.29, "r²SCAN_gap_with_the_coupling_eV": 1.29, "valence_top_at": "near k = (0.12, 0.5, 0.5)", "conduction_bottom_at": "zone-boundary point k = (0.5, 0, 0.5)", "valence_spin_splitting_meV": 0, "valence_spin_splitting_coefficient_α_eV_Å": 0, "conduction_spin_splitting_meV": 0, "conduction_spin_splitting_coefficient_α_eV_Å": 0}, "structure": {"cell": {"a": 5.929, "b": 10.632, "c": 8.256}, "sites": [["Ca", "4e", 0, 0.25, 0.6395], ["Mg", "4c", 0.25, 0.25, 0.25], ["B", "8h", 0, 0.0829, 0.1716], ["B", "8h", 0, 0.1374, 0.3763], ["B", "8h", 0, 0.1654, 0.973], ["B", "16j", 0.158, 0.0599, 0.8392], ["B", "16j", 0.2482, 0.0772, 0.0455]], "relaxed_in": "r²SCAN", "starting_structure": "a calculated one from the Alexandria database"}, "ground_state": {"method": "r²SCAN", "program": "dft", "energy_above_hull_meV_per_atom": 22, "magnetic_order": "none"}, "notes_on_the_results": {"notes": ["Without the coupling, neither edge is a threefold level that lies clear of the other bands, so no split-off energy is given."]}, "run_times": {"this_property": ["r²SCAN+SOC single point with band energies (32 atoms, 45 k-points, with a search for the band edges over many further k-points): 16 s on 16 vCPUs (AMD EPYC)."]}}